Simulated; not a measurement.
{"formula": "Rb3Mn2I2Cl5", "space_group": "I4/mmm", "property": "refractive index and optical absorption", "method": {"name": "r²SCAN+U+rVV10 by independent particles, moved to HSE06's gap, without excitons, local fields, phonons or spin–orbit coupling", "program": "dft", "known_error": "We have no test on magnets, and in our tests on 54 other crystals with direct gaps over 1.2 eV, it missed the refractive index measured below the gap by 3% on average."}, "notes": ["In a magnet one shift for all transitions is crude, and those within an ion's own shell, which colour many such crystals, are missing. If p, d or f levels of I form a band edge, spin–orbit coupling mixes them, which can brighten a weak or forbidden transition, though not one that parity forbids.", "Spin–orbit coupling, which is left out, narrows the band gap by an estimated 0.22 eV, and may move the onsets by as much.", "The onsets share the error of HSE06's gap. We have no test on such salts of divalent manganese, and in our tests on ten ionic halides without moments, to which it gave 4 to 6 eV, HSE06 was 1.1 to 2.6 eV narrower than the measured band gap.", "The remaining notes are on the crystal's structure and ground state.", "In our tests on five chlorides and bromides, the gap in r²SCAN with a U was up to 1.5 eV too narrow.", "With spin–orbit coupling a gap in r²SCAN+U+rVV10 is usually too narrow, so it needn't be nearer the real one than the gap without.", "r²SCAN+U+rVV10 can choose the wrong magnetic order, or give one to a crystal that really has none."], "structure": {"cell": {"a": 5.098, "c": 27.661}, "sites": [["Rb", "2a", 0, 0, 0], ["Rb", "4e", 0, 0, 0.1706], ["Mn", "4e", 0, 0, 0.4083], ["I", "4e", 0, 0, 0.3043], ["Cl", "2b", 0, 0, 0.5], ["Cl", "8g", 0, 0.5, 0.0881]], "relaxed_in": "r²SCAN+U+rVV10 (U = 1.7 eV on Mn)", "starting_structure": "a calculated one from the Alexandria database"}, "values": {"refractive_index_at_long_wavelengths": 1.8, "electronic_permittivity": 3.25, "refractive_index_at_589_nm": 1.84, "refractive_index_at_589_nm_by_polarisation": {"across c": 1.83, "along c": 1.87}, "birefringence_at_long_wavelengths": 0.037, "birefringence_at_589_nm": 0.044, "abbe_number": 31, "onset_of_direct_absorption_at_1_per_μm_eV": 4.89, "onset_above_band_gap_eV": 0.1, "onset_of_direct_absorption_at_10_per_μm_eV": 5.05, "direct_absorption_at_589_nm_per_μm": 0, "efficiency_of_an_ideal_solar_cell_0.5_μm_thick_by_direct_absorption_percent": 0.0}, "ground_state": {"method": "r²SCAN+U+rVV10", "program": "dft", "energy_above_hull_meV_per_atom": 0, "magnetic_order": "antiferromagnetic"}, "notes_on_the_results": {"notes": ["Every transition is moved up by 0.60 eV, which makes the least direct gap 4.85 eV, as in HSE06. The band gap in HSE06 is 4.79 eV, and without phonons nothing is absorbed between the two.", "The transition across r²SCAN+U+rVV10's least direct gap is weak: its Kane energy 2|p|²/m is 0.39 eV, as a mean over polarisations (0.59 across c and 0.00 along c). Several states lie at each end, and the Kane energy is summed over those at one end. The first transition at that point whose mean Kane energy is 1 eV or more lies 0.26 eV higher.", "The polarisations' onsets lie close together: their spread, from where one reaches 1 per μm to where all do, is 0.03 eV.", "Up to 12 eV, the mean ε₂, smoothed by 0.1 eV, has peaks of 2.7 at 6.6 eV, 5.1 at 7.7 eV and 4.0 at 8.8 eV."]}, "run_times": {"this_property": ["HSE06 single point with band energies (24 atoms, 15 k-points, bands at 8 k-points, spin-polarised): 65 s on 32 vCPUs (Intel Xeon).", "r²SCAN+U+rVV10 single point with independent-particle optics (24 atoms, 75 k-points, 272 bands, k·p interpolation between the k-points, spin-polarised): 3.9 min on 16 vCPUs (Intel Xeon).", "r²SCAN+U+rVV10 single point with independent-particle optics (24 atoms, 75 k-points, 1 k-point for the optics, 81 empty bands, spin-polarised): 79 s on 16 vCPUs (Intel Xeon).", "Together these used 2.0 vCPU-hours."]}}